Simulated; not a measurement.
{"fragment": "cyclo[CCCH2CH2CCHCH2CH]", "formula": "C8H8", "face": "Rh(211)", "about": "Part of a network of reactions for the thermal atomic layer deposition of Rh on itself. The slab was cut from the crystal at rev-vdW-DF2's lattice (a = 3.811 Å), and is 8.4 Å thick, with its lowest 50% of atoms held. It has (111) terraces three atoms wide, between (100) steps. In rev-vdW-DF2's tests of this slab with Cl, CO and an adatom, a finer k-mesh than the energies' moved an energy of adsorption by up to 0.02 eV (1.3%), a wider cell (where the site was the same) by 0.006 eV (0.4%), and more held layers by 0.03 eV (1.7%), where the percentages are of those energies' mean size. The clean slab has no moment in rev-vdW-DF2, but r²SCAN+rVV10 has a magnetic state that is 2 meV an atom lower, which isn't used.", "method": "Plane-wave PAW DFT. rev-vdW-DF2 made the structures and vibrations, from starts that learned potentials proposed, and r²SCAN+rVV10, optB88-vdW and RPBE are single points on those structures. optB88-vdW is close kin to rev-vdW-DF2, so their agreement shows little, and RPBE has no dispersion, so it binds large fragments too weakly. A star marks what is adsorbed. Each fragment is alone in its cell on a clean face, where a film that grows is crowded and rough. Energies are electronic, with no zero-point energy unless they say so. The slab is Rh72, with its lowest 36 atoms held, in a cell of 1.07 nm² by 25 Å, with a dipole correction. Its k-mesh is 2×2 shifted for structures and 3×3 for energies, which are extrapolated from a Gaussian smearing of 0.2 eV. Each energy had a search for lower electronic states. rev-vdW-DF2's also tested for a magnet, and the other methods have spin only where it found one. Free molecules and solids were relaxed in rev-vdW-DF2 too, in cells and meshes of their own, and each method has one cutoff for them and the slab. Atoms count as bonded within 1.22 times the sum of their covalent radii plus 0.1 Å, and hollows of different stacking aren't told apart. Wavenumbers are with the slab held still, so by the reduced mass the stretch of a bond to one of its atoms is too low, by up to about half where that atom is much the lighter.", "search": "The learned potential PET-MAD relaxed 112 starts, which were made by docking it at random sites. It then tried 96 changes to the lowest. Another learned potential relaxed 144 more starts. DFT relaxed 5 of the proposed structures.", "known_errors": ["Against 9 binding energies of H, O and small molecules on Ru, Rh and Ir, derived from measurements, the mean absolute error was 0.33 eV (29% of the mean size) in rev-vdW-DF2, 0.49 (43%) in r²SCAN+rVV10, 0.33 (29%) in optB88-vdW and 0.29 (25%) in RPBE. In rev-vdW-DF2, all of them were too strong. RPBE's error is mostly that of NH₃ and two alkanes, which it binds too weakly or not at all. In rev-vdW-DF2, 7 differences between them of over 0.2 eV (0.61 on average) were 25% off, and 100% had the right sign. So rev-vdW-DF2 missed our pass mark (0.2 eV and 25%, with differences under 50% off and 85% right in sign). Trends between faces are barely tested. No measured case had a halogen, a precursor or a large ligand, or was on Mo or a compound.", "A random 75 early fragments were searched again, about three times as hard and from another seed. In rev-vdW-DF2 that found a state over 0.1 eV lower (3% of a mean formation energy) in 6 of them, by at most 0.8 eV. The larger ones among them had had about 50 to 65 starts on PET-MAD, where later ones have 112."], "first_starts_that_became_something_else_on_PET-MAD": {"[C]1[CH2][CH2][C]2[CH][CH2][CH][C]12*": 4, "cyclo[CCCH2CH2CCCH2CH]* + H*": 4, "cyclo[CCCCH2CH2CCHCH2]* + H*": 2, "[C]1[CH][CH2][CH]2[C][CH2][CH2][C]12*": 1}, "formation_energy_eV": {"reaction": "8 CH4(g) → cyclo[CCCH2CH2CCHCH2CH]* + 12 H2(g)", "rev-vdW-DF2": 7.16, "r²SCAN+rVV10": 7.9, "optB88-vdW": 7.31, "RPBE": 10.29, "range": "3.13 eV, 38% of their mean size (0.74 eV without RPBE)", "signs": "agree"}, "in_rev-vdW-DF2": {"bonded": "C to 2 Rh (×3); C to 1 Rh (×2)", "bonds_to_the_slab_Å": {"C1–Rh(s)": [2.06, 2.37], "C2–Rh(s)": [2.07, 2.1], "C9–Rh(s)": [2.07, 2.11], "C10–Rh(s)": [2.11], "C15–Rh(s)": [2.12]}, "own_bonds_Å": {"C1–C2": 1.42, "C2–C3": 1.52, "C3–C6": 1.56, "C6–C9": 1.51, "C9–C10": 1.43, "C10–C12": 1.54, "C1–C15": 1.45, "C12–C15": 1.55}, "bader_charge_e": -0.52, "bader_charges_e": {"C1": -0.2, "C2": -0.19, "C3": 0.03, "C6": 0.03, "C9": -0.22, "C10": -0.1, "C12": 0.04, "C15": -0.09}, "work_function_eV": {"clean": 5.15, "with_it": 4.38}, "d_band_centre_of_the_bonded_atoms_when_clean_eV": -1.73, "largest_move_of_a_slab_atom_Å": 0.22, "wavenumbers_cm-1": "113 151 157 193 206 274 299 310 341 403 425 489 509 586 644 660 742 759 804 810 828 856 910 953 985 1004 1055 1134 1147 1169 1186 1222 1260 1273 1295 1323 1345 1396 1400 1422 2823 2881 2886 2917 2943 2965 2973 3023", "poses_and_their_eV_above_it_on_the_structures_mesh": [["C to 2 Rh (×3); C to 1 Rh (×2)", 0.0], ["C to 2 Rh (×3); C to 1 Rh (×2)", 0.1], ["C to 3 Rh; C to 2 Rh (×2); C to 1 Rh (×2)", 0.28]], "structure_Å": "C1 0.00 0.00 0.63; C2 -0.36 1.37 0.52; C3 -0.89 2.15 1.71; H4 -0.36 1.78 2.61; H5 -0.61 3.22 1.61; C6 -2.43 2.11 1.92; H7 -2.86 2.95 1.34; H8 -2.65 2.33 2.98; C9 -3.14 0.83 1.55; C10 -2.76 -0.45 2.07; H11 -3.55 -1.18 2.29; C12 -1.39 -0.76 2.70; H13 -1.12 -0.01 3.46; H14 -1.49 -1.71 3.25; C15 -0.22 -0.94 1.71; H16 0.68 -1.38 2.16; Rh(s) 0.91 -0.43 -1.16; Rh(s) -0.60 -2.22 0.07; Rh(s) -1.18 1.36 -1.38; Rh(s) 1.24 2.15 -0.59; Rh(s) -4.62 1.21 0.15; Rh(s) -2.58 -0.45 -0.03"}, "run_times": ["a search for a fragment's poses with the learned potential PET-MAD (88 atoms): 795 s on 16 vCPUs (Intel Xeon).", "relaxations with a learned potential, and not DFT (88 atoms): 25 s on one shared H100.", "rev-vdW-DF2 relaxation of a slab, 6 runs (72 to 88 atoms): 34 to 225 s each on 16 vCPUs (AMD EPYC, Intel Xeon).", "rev-vdW-DF2 single point on a slab, with a search for lower electronic states, 3 runs (72 to 88 atoms): 25 to 836 s each on 16 vCPUs (AMD EPYC, Intel Xeon).", "r²SCAN+rVV10 single point on a slab, with a search for lower electronic states, 2 runs (72 to 88 atoms): 122 to 255 s each on 16 vCPUs (AMD EPYC, Intel Xeon).", "optB88-vdW single point on a slab, with a search for lower electronic states, 2 runs (72 to 88 atoms): 38 to 59 s each on 16 vCPUs (AMD EPYC).", "RPBE single point on a slab, with a search for lower electronic states, 2 runs (72 to 88 atoms): 29 to 42 s each on 16 vCPUs (AMD EPYC).", "rev-vdW-DF2 force constants of an adsorbate by finite differences in the DFT code, 3 runs (88 atoms): 587 to 1,395 s each on 16 vCPUs (AMD EPYC)."]}